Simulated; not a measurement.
{"formula": "Rb2KMg2H7", "space_group": "I4/mmm", "property": "relaxed structure and formation energy", "method": {"name": "r²SCAN", "program": "dft", "known_error": "On compounds other than oxides and halides in our tests, it missed measured formation enthalpies by 0.06 eV per atom and volumes by 1.6% on average. Its competing phases and elements may have used any of our builds. Put on one zero, their energies agreed within 0.13 meV per atom in nine of ten, but about one magnetic run in fifty ended in another state."}, "notes": ["A learned potential took the relaxation's first steps, and DFT finished it. No distortion of lower symmetry was looked for, except any that an order of spins or orbitals brings, so the crystal may be unstable against one.", "The hull is built from a list of measured and predicted phases of these elements, in the same method. Most of those were relaxed by a learned potential and then loosely by DFT, which in a few left the potential's cell as it was.", "The formation energy leaves out zero-point energy, which matters with so much hydrogen.", "A label such as H1 counts that element's sites, in the structure's order.", "The formation energy is relative to bcc Rb, bcc K, hcp Mg and H₂ molecules.", "Our list of phases has no other structure of this formula, so none was compared.", "The gap in r²SCAN is typically 20 to 30% too narrow, by our tests."], "structure": {"cell": {"a": 4.082, "c": 22.132}, "sites": [["Rb", "4e", 0, 0, 0.1823], ["K", "2a", 0, 0, 0], ["Mg", "4e", 0, 0, 0.4105], ["H", "2b", 0, 0, 0.5], ["H", "4e", 0, 0, 0.3207], ["H", "8g", 0, 0.5, 0.089]], "relaxed_in": "r²SCAN", "before_relaxation": {"source": "a calculated one from the Alexandria database", "space_group": "I4/mmm", "cell": {"a": 4.084, "c": 22.13}, "sites": [["Rb", "4e", 0, 0, 0.1824], ["K", "2a", 0, 0, 0], ["Mg", "4e", 0, 0, 0.4102], ["H", "2b", 0, 0, 0.5], ["H", "4e", 0, 0, 0.32], ["H", "8g", 0, 0.5, 0.0893]]}}, "values": {"formation_energy_eV_per_atom": -0.339, "energy_above_hull_meV_per_atom": 2, "cohesive_energy_eV_per_atom": 2.18, "band_gap_eV": 3.94, "gap_is_direct": false, "least_direct_gap_eV": 4.12, "density_g_per_cm3": 2.39, "volume_Å3_per_atom": 15.37, "magnetic_order": "none", "dimensions_of_bonding": 3, "is_polar": false, "nearest_neighbours_Å": {"Mg–H": 1.98, "K–H": 2.84, "Rb–H": 2.89}, "neighbours": {"Rb": "9 H (4 at 2.89, 4 at 2.90 and 1 at 3.06 Å)", "K": "12 H (8 at 2.84 and 4 at 2.89 Å) [KH₁₂ cuboctahedron]", "Mg": "6 H (1 at 1.98, 1 at 1.99 and 4 at 2.04 Å) [MgH₆ octahedron]", "H1": "2 Mg at 1.98 Å (180° apart) and 4 K at 2.89 Å", "H2": "1 Mg at 1.99 Å and 5 Rb (4 at 2.89 and 1 at 3.06 Å)", "H3": "2 Mg at 2.04 Å (179° apart), 2 K at 2.84 Å and 2 Rb at 2.90 Å"}, "shortest_distances_of_other_pairs_Å": {"K–Mg": 3.5, "Rb–Mg": 3.54, "Mg–Mg": 3.96}, "lowest_mixture_of_other_formulas": [{"formula": "Rb2MgH4", "space_group": "I4/mmm", "share_of_atoms": 0.583, "formation_energy_eV_per_atom": -0.327, "structure_is_by_analogy": true}, {"formula": "KMgH3", "space_group": "Pm-3m", "share_of_atoms": 0.417, "formation_energy_eV_per_atom": -0.359, "structure_is_from": "the Materials Project"}], "energy_above_that_mixture_meV_per_atom": 2}, "notes_on_the_results": {"notes": ["Through its 6 H, Mg shares corners with 5 Mg (Mg–H–Mg 179 to 180°). That count leaves out Rb and K.", "No moments survive from a start with parallel spins.", "The band gap is indirect, from the zone-boundary point k = (0, 0, 1) to a point near k = (0.28, 0.28, 1). The least direct gap lies at the zone-boundary point k = (0.5, 0, 0.5). Here k is in the reciprocal axes of the conventional cell."]}, "run_times": {"relaxation_and_ground_state": ["The learned potential PET-MAD, first guess at the structure, which DFT may not use (12 atoms): 16 s on 4 vCPUs (AMD EPYC).", "r²SCAN single point, 2 runs (12 atoms): 10 s (64 k-points, spin-polarised) and 10 s (243 k-points) on 4 vCPUs.", "r²SCAN relaxation (12 atoms, 64 k-points, 5 steps): 14 s on 4 vCPUs (AMD EPYC).", "r²SCAN single point with band energies, 3 runs (12 atoms, 49 k-points): from 5 s (bands at 12 k-points) to 14 s (bands at 45 k-points) on 4 vCPUs, summing to 32 s.", "Together these used 5.5 vCPU-minutes."]}}